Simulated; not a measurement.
{"formula": "Al2Se2ICl", "space_group": "Cm", "property": "effective masses", "method": {"name": "r²SCAN+rVV10 without spin–orbit coupling or phonons, as the bare bands' conductivity masses, averaged over each edge's carriers at 300 K", "program": "The DFT code and BoltzTraP2 26.3.1", "known_error": "In our tests against HSE06 with spin–orbit coupling, r²SCAN's mean masses were 8% off for the electrons of 12 semiconductors and 13% off for the holes of nine, which were mostly too light."}, "notes": ["A carrier's mass is the harmonic mean over directions.", "The distance to the next band is the least at one k-point, among the states within 0.1 eV of the edge.", "Spin–orbit coupling on its heavy atoms can change the masses markedly.", "Values are capped at 50 mₑ. A heavier mass is only rough, and the interpolation's noise can make it far too light.", "Coordinates of k are in the reciprocal axes of the conventional cell.", "The remaining notes are on the crystal's structure and ground state.", "The gap in r²SCAN+rVV10 is typically 20 to 30% too narrow, by our tests."], "structure": {"cell": {"a": 14.69, "b": 3.853, "c": 7.045, "beta": 116.89}, "sites": [["Al", "2a", 0, 0, 0], ["Al", "2a", 0.3549, 0, 0.0969], ["Se", "2a", 0.5404, 0, 0.2363], ["Se", "2a", 0.8127, 0, 0.8603], ["I", "2a", 0.2943, 0, 0.3716], ["Cl", "2a", 0.0582, 0, 0.7768]], "relaxed_in": "r²SCAN+rVV10", "starting_structure": "a calculated one from the Open Quantum Materials Database"}, "values": {"electron_mass_mₑ": 0.43, "electron_masses_by_direction_mₑ": {"along b": 0.17, "along c": 0.98, "normal to the bc plane": "over 50"}, "electron_density_of_states_mass_mₑ": 1.8, "effective_density_of_conduction_states_at_300_K_per_cm3": 6e+19, "conduction_bottom_at": "near k = (0.42, 0, 0.02)", "distance_to_the_next_conduction_band_eV": 0.58, "hole_mass_mₑ": 0.83, "hole_masses_by_direction_mₑ": {"along b": 0.29, "along c": 4.5, "normal to the bc plane": "over 50"}, "hole_density_of_states_mass_mₑ": 3.2, "effective_density_of_valence_states_at_300_K_per_cm3": 1.4e+20, "valence_top_at": "Γ", "distance_to_the_next_valence_band_eV": 0.7}, "ground_state": {"method": "r²SCAN+rVV10", "program": "dft", "energy_above_hull_meV_per_atom": 26, "magnetic_order": "none"}, "notes_on_the_results": {"notes": ["The conduction band comes within 0.02 eV of its bottom at Γ too.", "Electrons, whose edge lies at a point near k = (0.42, 0, 0.02): 0.17 mₑ along b, 0.98 along c and 88 normal to the bc plane, with a harmonic mean of 0.43. Their band comes within 0.02 eV of that edge at Γ, where the gap counts as direct. Their density-of-states mass, with all bands and valleys, is 1.78 mₑ. At the edge's own wavevector, the next band lies 0.87 eV higher. Among the states within 0.1 eV of the edge, that vertical distance falls to about 0.58 eV.", "Holes, whose edge lies at Γ: 0.29 mₑ along b, 4.50 along c and 400 normal to the bc plane, with a harmonic mean of 0.83. Their density-of-states mass, with all bands and valleys, is 3.18 mₑ. At the edge's own wavevector, the next band lies 0.76 eV lower. Among the states within 0.1 eV of the edge, that vertical distance falls to about 0.70 eV."]}, "run_times": {"this_property": ["r²SCAN+rVV10 single point with band energies, 2 runs (6 atoms, 48 k-points): 7 s (bands at 1 k-point) and 18 s (bands at 85 k-points) on 4 vCPUs (Intel Xeon).", "r²SCAN+rVV10 single point with band energies, 4 runs (6 atoms, 48 k-points): from 19 s (bands at 320 k-points) to 23 s (bands at 257 k-points) on 16 vCPUs (Intel Xeon), summing to 83 s.", "BoltzTraP2, band interpolation and Boltzmann transport (6 atoms, 2 bands, 538 irreducible k-points): 6 s on 4 vCPUs (AMD EPYC).", "Together these used 24 vCPU-minutes."]}}